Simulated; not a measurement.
{"material": "amorphous Si₁O₀.₈N₀.₈ on GaN", "family": "amorphous insulators on GaN and silicon carbide", "design": {"channel": "GaN", "host": "Si", "guest": "Si", "share": 0.3, "nitrogen": 0.5}, "what": "one cell of amorphous Si₁O₀.₈N₀.₈", "formula": "N38O39Si48", "method": "Quenched from the melt with the learned potential PET-MAD, which also gave the vibrations, and relaxed with its cell in r²SCAN (our DFT code). The gap with vibrations is from one snapshot, so its difference from the gap at rest is noisy. A gap is at Γ. It passes over one filled level for every 20 anions, and up to as many empty ones that are spread over fewer than ten atoms. The optical permittivity is from r²SCAN in VASP.", "check_against_measurements": {"summary": "Barriers for holes were compared with 18 photoemission values from three groups, mostly of simple oxides on GaN. A change of insulator within one group's values was 0.63 eV off, against 1.03 eV for predicting no change, but among the metal oxides alone it was hardly better than predicting no change. Barriers for electrons failed the same check (1.6 eV off, no better than no change), and oxynitrides, the interface's own dipole and the other properties are unchecked.", "properties": {"barrier for holes": {"bar": "missed, with an error in a change of 0.63 eV, where 0.5 was allowed and predicting no change gives 1.03", "least_change_taken_as_resolved": "0.65 eV"}}, "failed": {"barrier for electrons": "an error in a change of 1.63 eV, against a bar of 0.50 and 1.60 for predicting no change"}}, "known_limit": "Against 12 measured cases on GaN and SiC, ten of this method's conduction edges were within about 0.8 eV, as often high as low. MgO's was about 3 eV too low, and that of an oxide of Al and Ti 1.5 eV too high. So a change in the barrier for electrons between insulators was no better than predicting none.", "caveats": ["By our own rule, a cell is partly crystallised if its cations' strongest Bragg peak is over half a perfect crystal's. Glassy ones have 0.15 to 0.4 of it, and some lie between.", "The hybrid's gaps of these glasses can miss those of real films by about 2 eV either way. Silica's is 9.9 eV against a measured 8.9 (Afanas'ev and Stesmans, 2000), and MgO's barriers on GaN are 2.3 eV for holes and 0.1 for electrons, against a measured 1.2 and 2.8 (Supardan and colleagues, 2019)."], "quench_ps": 13.8, "partly_crystallised": false, "density_g_cm3": 2.521, "optical_permittivity_zz": 2.88, "gap_ev": {"r2scan": 3.558, "hse06": 4.483, "dielectric_dependent_pbe0": 6.093, "dielectric_dependent_pbe0_with_vibrations": 6.287}, "cations": {"Si": {"anions_around": 3.938, "median_bond_angstrom": 1.689}}, "largest_force_left_ev_angstrom": 0.032, "structure_from_learned_potential": {"lattice_angstrom": [[11.822, 0.0, 0.0], [0.0, 11.822, 0.0], [0.0, 0.0, 11.822]], "sites_fractional": [["N", 0.2047, 0.0141, 0.2598], ["O", 0.101, 0.6994, 0.4427], ["O", 0.073, 0.6223, 0.122], ["O", 0.4222, 0.5244, 0.3353], ["Si", 0.9894, 0.0483, 0.6677], ["Si", 0.0132, 0.2154, 0.4844], ["Si", 0.7293, 0.7198, 0.9986], ["Si", 0.9257, 0.143, 0.2684], ["O", 0.7181, 0.397, 0.2311], ["O", 0.9968, 0.1037, 0.7934], ["Si", 0.7626, 0.965, 0.9769], ["Si", 0.5526, 0.2696, 0.4553], ["Si", 0.5176, 0.943, 0.2356], ["N", 0.4608, 0.7395, 0.7426], ["O", 0.9992, 0.5031, 0.4689], ["N", 0.7831, 0.2668, 0.6833], ["O", 0.7983, 0.5352, 0.392], ["Si", 0.8025, 0.3273, 0.147], ["Si", 0.9678, 0.801, 0.6332], ["Si", 0.2371, 0.0484, 0.1192], ["O", 0.3923, 0.754, 0.9677], ["Si", 0.2636, 0.311, 0.0658], ["Si", 0.9334, 0.1332, 0.911], ["Si", 0.0039, 0.9607, 0.0704], ["N", 0.3006, 0.1804, 0.1301], ["Si", 0.6537, 0.5026, 0.1697], ["Si", 0.8179, 0.4993, 0.9732], ["Si", 0.5588, 0.5355, 0.9891], ["N", 0.4644, 0.9416, 0.8735], ["O", 0.8136, 0.0882, 0.3196], ["N", 0.5268, 0.2028, 0.5924], ["N", 0.9094, 0.9255, 0.6761], ["O", 0.0046, 0.2316, 0.9741], ["Si", 0.7221, 0.1709, 0.7717], ["O", 0.9776, 0.0265, 0.2033], ["O", 0.7314, 0.2205, 0.1037], ["N", 0.8941, 0.697, 0.2486], ["N", 0.6887, 0.1874, 0.4657], ["Si", 0.3578, 0.4309, 0.8446], ["Si", 0.6475, 0.4887, 0.5774], ["O", 0.7521, 0.9203, 0.8469], ["N", 0.0049, 0.8268, 0.0743], ["N", 0.4135, 0.5701, 0.5668], ["Si", 0.5338, 0.288, 0.7119], ["Si", 0.4086, 0.8791, 0.7635], ["Si", 0.3956, 0.5111, 0.2001], ["Si", 0.1149, 0.5644, 0.4417], ["O", 0.1134, 0.0233, 0.6173], ["Si", 0.2935, 0.0116, 0.3762], ["O", 0.2936, 0.1303, 0.4518], ["N", 0.4562, 0.5366, 0.8873], ["O", 0.1831, 0.5414, 0.5567], ["N", 0.927, 0.1339, 0.5702], ["N", 0.1325, 0.3523, 0.1258], ["O", 0.195, 0.2968, 0.3469], ["O", 0.6824, 0.62, 0.2318], ["N", 0.8888, 0.4062, 0.0561], ["O", 0.3013, 0.597, 0.1504], ["Si", 0.6206, 0.0884, 0.5665], ["N", 0.6153, 0.0539, 0.2365], ["Si", 0.4348, 0.47, 0.4601], ["Si", 0.1938, 0.3921, 0.252], ["Si", 0.1995, 0.9136, 0.6013], ["O", 0.1162, 0.0426, 0.0505], ["N", 0.2977, 0.3596, 0.9446], ["O", 0.0373, 0.891, 0.3642], ["N", 0.6331, 0.6261, 0.6071], ["Si", 0.7718, 0.4045, 0.7197], ["O", 0.1026, 0.8106, 0.6302], ["O", 0.5156, 0.2152, 0.1159], ["N", 0.5156, 0.5157, 0.1275], ["N", 0.4738, 0.2508, 0.3416], ["N", 0.8989, 0.3122, 0.4646], ["O", 0.4129, 0.9893, 0.3127], ["Si", 0.4165, 0.8922, 0.9959], ["N", 0.2357, 0.9012, 0.4561], ["N", 0.8961, 0.022, 0.9952], ["N", 0.7906, 0.4676, 0.5933], ["Si", 0.8744, 0.4574, 0.4743], ["Si", 0.4969, 0.6836, 0.6107], ["O", 0.8152, 0.4591, 0.8359], ["N", 0.1658, 0.5229, 0.3097], ["Si", 0.6854, 0.074, 0.36], ["N", 0.6056, 0.6736, 0.9479], ["O", 0.5081, 0.7878, 0.518], ["N", 0.6303, 0.9832, 0.4637], ["N", 0.03, 0.1347, 0.3668], ["O", 0.2005, 0.7554, 0.2638], ["Si", 0.2958, 0.4925, 0.6115], ["Si", 0.7852, 0.6587, 0.3228], ["O", 0.6007, 0.2206, 0.8108], ["Si", 0.4721, 0.6852, 0.8773], ["Si", 0.2505, 0.2628, 0.4681], ["Si", 0.6269, 0.1346, 0.1139], ["Si", 0.0723, 0.0102, 0.3095], ["N", 0.9227, 0.2629, 0.1975], ["N", 0.5696, 0.4142, 0.4811], ["N", 0.3358, 0.3769, 0.1898], ["Si", 0.6085, 0.8345, 0.4337], ["Si", 0.1486, 0.8091, 0.3793], ["O", 0.743, 0.8455, 0.045], ["N", 0.8855, 0.6953, 0.6101], ["Si", 0.75, 0.717, 0.575], ["N", 0.7009, 0.0568, 0.6828], ["N", 0.3317, 0.3773, 0.5173], ["O", 0.4212, 0.3412, 0.7556], ["O", 0.1311, 0.2579, 0.5418], ["N", 0.3104, 0.9183, 0.6803], ["Si", 0.0011, 0.3166, 0.0833], ["Si", 0.9577, 0.7064, 0.1249], ["O", 0.6228, 0.4111, 0.7026], ["O", 0.3068, 0.9516, 0.0538], ["O", 0.7022, 0.8302, 0.6454], ["Si", 0.1793, 0.6311, 0.2062], ["O", 0.5671, 0.8359, 0.3037], ["O", 0.8039, 0.1697, 0.878], ["Si", 0.416, 0.2434, 0.211], ["Si", 0.8176, 0.2255, 0.5475], ["Si", 0.7668, 0.9289, 0.7118], ["O", 0.5007, 0.902, 0.1079], ["N", 0.8466, 0.6406, 0.0063], ["O", 0.278, 0.4907, 0.7464], ["O", 0.658, 0.0472, 0.0118], ["N", 0.6846, 0.4738, 0.0241], ["N", 0.7269, 0.7491, 0.4325]]}, "structure_after_r2scan": {"lattice_angstrom": [[11.973, -0.19, -0.073], [-0.19, 11.79, -0.383], [-0.073, -0.383, 11.699]], "sites_fractional": [["N", 0.2022, 0.0158, 0.2573], ["O", 0.0911, 0.7051, 0.4407], ["O", 0.0717, 0.6176, 0.1177], ["O", 0.4283, 0.5236, 0.3374], ["Si", 0.9906, 0.0556, 0.6651], ["Si", 0.0144, 0.2218, 0.4873], ["Si", 0.7337, 0.7176, 0.0026], ["Si", 0.9266, 0.1451, 0.2669], ["O", 0.7095, 0.3955, 0.2314], ["O", 0.9947, 0.1139, 0.7939], ["Si", 0.7614, 0.9631, 0.973], ["Si", 0.5521, 0.2648, 0.4525], ["Si", 0.5126, 0.9388, 0.2418], ["N", 0.467, 0.7423, 0.7445], ["O", 0.0082, 0.5048, 0.4868], ["N", 0.7875, 0.2698, 0.6875], ["O", 0.8145, 0.5371, 0.3926], ["Si", 0.8004, 0.3244, 0.1555], ["Si", 0.9646, 0.8067, 0.6343], ["Si", 0.2324, 0.0438, 0.1146], ["O", 0.394, 0.7494, 0.965], ["Si", 0.2601, 0.3081, 0.0611], ["Si", 0.9298, 0.1338, 0.9123], ["Si", 0.0016, 0.9571, 0.0612], ["N", 0.2967, 0.1773, 0.121], ["Si", 0.6501, 0.4971, 0.1675], ["Si", 0.8154, 0.4949, 0.9808], ["Si", 0.5584, 0.5351, 0.9876], ["N", 0.4504, 0.9478, 0.8815], ["O", 0.8154, 0.0843, 0.3109], ["N", 0.531, 0.2002, 0.5886], ["N", 0.9067, 0.9336, 0.6717], ["O", 0.0021, 0.2328, 0.981], ["Si", 0.7238, 0.1784, 0.7748], ["O", 0.9794, 0.029, 0.1955], ["O", 0.7303, 0.2108, 0.1162], ["N", 0.9019, 0.6978, 0.2499], ["N", 0.693, 0.1863, 0.4645], ["Si", 0.3549, 0.4268, 0.842], ["Si", 0.6496, 0.4886, 0.5802], ["O", 0.7466, 0.9169, 0.8404], ["N", 0.0022, 0.8236, 0.0704], ["N", 0.422, 0.5694, 0.5701], ["Si", 0.5355, 0.2884, 0.7125], ["Si", 0.4034, 0.8765, 0.7667], ["Si", 0.3963, 0.5106, 0.2005], ["Si", 0.1166, 0.5726, 0.4469], ["O", 0.116, 0.0302, 0.6237], ["Si", 0.2892, 0.0115, 0.3763], ["O", 0.2903, 0.1345, 0.4539], ["N", 0.4563, 0.5343, 0.8844], ["O", 0.1984, 0.5643, 0.5557], ["N", 0.9305, 0.1393, 0.5702], ["N", 0.1328, 0.3531, 0.1264], ["O", 0.196, 0.296, 0.3444], ["O", 0.6899, 0.6152, 0.2322], ["N", 0.8823, 0.4049, 0.0652], ["O", 0.2999, 0.5913, 0.1553], ["Si", 0.6259, 0.0895, 0.563], ["N", 0.6105, 0.0509, 0.2393], ["Si", 0.4391, 0.4663, 0.4594], ["Si", 0.1968, 0.3917, 0.2549], ["Si", 0.197, 0.9186, 0.6034], ["O", 0.1149, 0.0365, 0.0405], ["N", 0.2937, 0.359, 0.9417], ["O", 0.033, 0.8948, 0.3567], ["N", 0.6375, 0.6278, 0.6068], ["Si", 0.7738, 0.4082, 0.7203], ["O", 0.0974, 0.8192, 0.6336], ["O", 0.5132, 0.204, 0.1137], ["N", 0.514, 0.5148, 0.1259], ["N", 0.4682, 0.2475, 0.3391], ["N", 0.9026, 0.3149, 0.4696], ["O", 0.4094, 0.9834, 0.3208], ["Si", 0.4092, 0.8893, 0.9983], ["N", 0.2271, 0.9072, 0.4555], ["N", 0.8963, 0.0189, 0.9876], ["N", 0.7903, 0.4677, 0.5946], ["Si", 0.8809, 0.4618, 0.48], ["Si", 0.5053, 0.6862, 0.61], ["O", 0.8203, 0.4611, 0.8407], ["N", 0.1636, 0.5243, 0.3121], ["Si", 0.6915, 0.0694, 0.3575], ["N", 0.6083, 0.6713, 0.951], ["O", 0.5146, 0.7832, 0.5147], ["N", 0.6387, 0.9794, 0.4591], ["N", 0.0296, 0.1386, 0.3659], ["O", 0.1955, 0.7543, 0.2632], ["Si", 0.3002, 0.5001, 0.6097], ["Si", 0.7952, 0.6564, 0.3221], ["O", 0.605, 0.2305, 0.812], ["Si", 0.4769, 0.6827, 0.8761], ["Si", 0.2484, 0.2659, 0.4673], ["Si", 0.6225, 0.1261, 0.1169], ["Si", 0.0707, 0.0128, 0.3047], ["N", 0.9217, 0.268, 0.205], ["N", 0.5703, 0.4105, 0.4807], ["N", 0.3361, 0.3742, 0.1891], ["Si", 0.6125, 0.8293, 0.4295], ["Si", 0.1386, 0.8122, 0.3763], ["O", 0.7492, 0.848, 0.0433], ["N", 0.882, 0.6977, 0.611], ["Si", 0.7504, 0.7184, 0.571], ["N", 0.7012, 0.0606, 0.6824], ["N", 0.3316, 0.3817, 0.5152], ["O", 0.4221, 0.3362, 0.7541], ["O", 0.1331, 0.2672, 0.5441], ["N", 0.3114, 0.9093, 0.6762], ["Si", 0.9974, 0.3222, 0.0914], ["Si", 0.9594, 0.7038, 0.1232], ["O", 0.6259, 0.4135, 0.7042], ["O", 0.2977, 0.9383, 0.0581], ["O", 0.7006, 0.8349, 0.6359], ["Si", 0.1768, 0.6255, 0.2054], ["O", 0.5627, 0.8302, 0.3002], ["O", 0.8022, 0.1712, 0.8839], ["Si", 0.4129, 0.24, 0.2053], ["Si", 0.8218, 0.228, 0.5493], ["Si", 0.7661, 0.9355, 0.7074], ["O", 0.4935, 0.9012, 0.1101], ["N", 0.8464, 0.6383, 0.0132], ["O", 0.279, 0.4858, 0.7435], ["O", 0.6562, 0.0393, 0.0099], ["N", 0.6802, 0.4701, 0.0207], ["N", 0.7286, 0.7456, 0.4285]]}, "run_times": ["r²SCAN and HSE06 on the channel's crystal in our DFT code (4 atoms): 11 s on 16 vCPUs (Intel Xeon).", "melt, quench and vibrations of the glass with PET-MAD, 6 runs (125 atoms): 1,807 to 3,124 s each on 4 vCPUs (AMD EPYC).", "r²SCAN relaxation of the glass in our DFT code, 5 runs (125 atoms): 89 to 434 s each on 16 vCPUs (AMD EPYC).", "levels of the glass in our DFT code, once with HSE06 and twice with dielectric-dependent PBE0, 5 runs (125 atoms): 281 to 481 s each on 16 vCPUs (AMD EPYC, Intel Xeon).", "r²SCAN relaxation of the glass in our DFT code, with no result: 279 s on 16 vCPUs (AMD EPYC).", "melt and quench of the insulator on the channel with PET-MAD, 10 runs (308 atoms): 1,263 to 2,426 s each on 16 vCPUs (AMD EPYC).", "r²SCAN relaxation of the stack in our DFT code, 10 runs (398 atoms): 391 to 1,779 s each on 16 vCPUs (AMD EPYC, Intel Xeon)."]}